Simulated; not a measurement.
{"formula": "VMn2Zn", "space_group": "P4/mmm", "property": "relaxed structure and formation energy", "method": {"name": "r²SCAN", "program": "dft", "known_error": "On magnetic metals in our tests, it missed measured formation enthalpies by 0.08 eV per atom and volumes by 2% on average. Its competing phases and elements may have used any of our builds. Put on one zero, their energies agreed within 0.13 meV per atom in nine of ten, but about one magnetic run in fifty ended in another state."}, "notes": ["A learned potential took the relaxation's first steps, and DFT finished it. No distortion of lower symmetry was looked for, except any that an order of spins or orbitals brings, so the crystal may be unstable against one.", "The hull is built from a list of measured and predicted phases of these elements, in the same method. Most of those were relaxed by a learned potential and then loosely by DFT, which in a few left the potential's cell as it was.", "In our tests the cohesive energies of 22 transition metals missed by 0.4 eV per atom on average, and a compound carries its elements' errors in proportion.", "The states at the Fermi level are averaged over about 0.1 eV.", "The formation energy is relative to bcc V, antiferromagnetic δ-Mn (lower in r²SCAN than its usual form) and hcp Zn.", "r²SCAN can give a metal moments that are too large, or that the real one lacks, and can choose the wrong order.", "r²SCAN's large moments on Mn made several metals' volumes over 5% too large in our tests."], "structure": {"cell": {"a": 3.136, "c": 5.72}, "sites": [["V", "1a", 0, 0, 0], ["Mn", "2h", 0.5, 0.5, 0.2457], ["Zn", "1b", 0, 0, 0.5]], "relaxed_in": "r²SCAN", "before_relaxation": {"source": "a calculated one from the Alexandria database", "space_group": "P4/mmm", "cell": {"a": 2.976, "c": 5.762}, "sites": [["V", "1a", 0, 0, 0], ["Mn", "2h", 0.5, 0.5, 0.2376], ["Zn", "1b", 0, 0, 0.5]]}}, "values": {"formation_energy_eV_per_atom": -0.254, "energy_above_hull_meV_per_atom": 0, "cohesive_energy_eV_per_atom": 3.4, "band_gap_eV": 0.0, "states_at_fermi_level_per_eV_per_atom": 0.22, "unenhanced_sommerfeld_coefficient_mJ_per_K2_per_mol_of_atoms": 0.53, "density_g_per_cm3": 6.68, "volume_Å3_per_atom": 14.06, "magnetic_order": "antiferromagnetic", "kind_of_order_is_decided_in_this_method": true, "net_moment_μB_per_formula_unit": 0.0, "dimensions_of_bonding": 3, "is_polar": false, "nearest_neighbours_Å": {"V–Mn": 2.63, "Mn–Zn": 2.65}, "neighbours": {"V": "8 Mn at 2.63 Å, 2 Zn at 2.86 Å and 4 V at 3.14 Å", "Mn": "4 V at 2.63 Å, 4 Zn at 2.65 Å and 2 Mn at 2.81 and 2.91 Å", "Zn": "8 Mn at 2.65 Å and 2 V at 2.86 Å"}, "shortest_distances_of_other_pairs_Å": {"Zn–Zn": 3.14}, "lowest_mixture_of_other_formulas": [{"formula": "VMn", "space_group": "Pm-3m", "share_of_atoms": 0.5, "formation_energy_eV_per_atom": -0.224, "structure_is_from": "the Materials Project"}, {"formula": "MnZn", "space_group": "Pm-3m", "share_of_atoms": 0.5, "formation_energy_eV_per_atom": -0.111, "structure_is_from": "the Materials Project"}], "energy_above_that_mixture_meV_per_atom": -87}, "notes_on_the_results": {"notes": ["Another structure of this formula, one built by analogy with a form of VCo₂Zn, in space group Fm-3m, lies 76 meV per atom above the crystal.", "The relaxed crystal is itself among the listed phases, one from our own calculations.", "Its electrons could fill whole bands, but these overlap the next by at least 1.62 eV."]}, "run_times": {"relaxation_and_ground_state": ["The learned potential PET-OMat, first guess at the structure, which DFT may not use (4 atoms): 10 s on 4 vCPUs (AMD EPYC).", "r²SCAN single point (4 atoms, 192 k-points, spin-polarised): 8 s on 4 vCPUs (AMD EPYC).", "r²SCAN relaxation (4 atoms, 810 k-points, spin-polarised, 7 steps): 20 s on 4 vCPUs (Intel Xeon).", "r²SCAN relaxation, 4 runs (spin-polarised): from 8 s (8 atoms, 324 k-points, 6 steps) to 25 s (8 atoms, 360 k-points, 15 steps) on 16 vCPUs (AMD EPYC), summing to 57 s.", "r²SCAN single point, 15 runs (spin-polarised): from 8 s (4 atoms, 512 k-points, light settings) to 29 s (8 atoms, 256 k-points, light settings) on 4 vCPUs, summing to 3.6 min.", "r²SCAN single point with band energies (8 atoms, 726 k-points, bands at 196 k-points, spin-polarised): 17 s on 16 vCPUs (Intel Xeon).", "Together these used 37 vCPU-minutes."]}}